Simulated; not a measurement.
{"case": "Mg in place of Ga at the interface of Au(001) on GaAs(001)", "method": "The results below are calculated by density functional theory, and not measured. Each follows the name of its functional. The learned potential PET-MAD relaxed 53 starting structures. From its lowest and displacements of the best, r²SCAN in our DFT code (PAW, 500 eV, Gaussian smearing of 0.1 eV) relaxed 12 to 0.02 eV/Å on a shifted 3×3 k-mesh, and gave the listed sites' values on 5×5. The slab has a dipole correction. Its two ends are held, at the distance that PET-MAD's relaxation or else the clean cell gave, unless r²SCAN's stress across it was over 0.3 GPa and so reset that. HSE06, also in our DFT code, ran on the whole cell at r²SCAN's structures. Its value is its difference from r²SCAN on 2×2, added to r²SCAN's. Taking that on 2×2 with another shift instead moves the energies and shifts that are given by up to 0.04 eV. For 3 of HSE06's sites our DFT code warned that a state with a gap or unpaired electrons might lie lower, which wasn't pursued. Band edges are the bulk crystal's in the same functional, placed in the cell by the potential at its atoms. For the lower density, only each region's lowest site, and any undistorted rival of a distorted one, were relaxed again by r²SCAN in a wider cell, with spin where they had it and values on 3×3. The meshes leave a change of under about 0.03 eV between the densities unresolved. A site has spin only where a moment is given. Nothing has spin–orbit coupling.", "check_against_measurements": "Too few measurements were found to check this method on compounds: r²SCAN missed 5 measured shifts of the barrier, all but one by hydrogen at an unknown density, by 0.06 eV (root mean square), against 0.14 eV for guessing no change. At contacts on Si and Ge the same method failed its checks of both segregation energies and shifts. No measurement tested a segregation or partition energy at a contact on a compound, which site is lowest, the barriers themselves, or any value in HSE06 or at the lower density.", "numerical_checks": "In 24 cases at contacts, r²SCAN single points in VASP came within 0.08 eV of our DFT code's for one segregation energy each and any shift, and a finer k-mesh moved those by up to 0.04 eV. A longer search found no lower site for that energy but for a form of Se in Si that only a dense sheet can take. A slab thinner by a fifth moved four dopants' energies at one contact by up to 0.07 eV from the semiconductor's interior and 0.13 eV from the metal's.", "limits": "This is one ordered interface at 0 K, with one dopant atom in each cell. It has no steps, dislocations, vacancies, clusters or second phases, which can dominate a real sample, and nothing tests whether so much of the dopant would dissolve.", "interface": "Calculated figures here are r²SCAN's, unless another method is named. Au (fcc, space group Fm-3m, with a = 4.12 Å before straining) is laid with its (001) face on GaAs(001), and its [1 0 0] direction along the semiconductor's [1 1 0]. The semiconductor has r²SCAN's own lattice, and the contact is strained to fit it, by −2.8% both along that direction and across it. That leaves it under a mean compression of 1.8 GPa, which a relaxed film lacks. That stress raises a dopant's energy inside the contact by about 0.06 eV for each 5 Å³ that it adds, and does the opposite for one that shrinks the crystal. This orientation was picked because it fits a small cell, and needn't be the one in which a real film grows. The GaAs ends in a plane of 4 Ga. The next plane has 8 Au, and the one over it 8 Au. The bonds from the semiconductor to the contact, up to 1.2 times the sum of the covalent radii, are 16 Ga–Au of 2.57 to 2.83 Å. The slab has 30 Å of the semiconductor under 15 Å of the contact. The contact's far face is held on the strained crystal's sites, and is bare. Hydrogen closes 6 of the 8 bonds of the semiconductor's far face, and lone pairs fill the rest. The learned potential PET-MAD searched over where each crystal ends and how the two lie, with single atoms of Au added or removed, and r²SCAN relaxed 10 of its lowest structures. The lowest of those was taken, with chemical potentials in the middle of their range. Short anneals with that potential then found no lower arrangement of the same atoms. The search may have missed a lower structure, and kept only abrupt ones, so any mixing or further reaction of the two crystals is left out. The structure wasn't compared with a measured one.", "definitions": "The segregation energy is that of the cell with Mg on the lowest site found at the interface, less that with it on the lowest found in one side's interior, both in place of Ga. It is negative where the dopant prefers the interface, which reaches from about 4.0 Å under the boundary to 4.3 Å over it. The boundary is the height at which GaAs, below, meets Au. The energies in sites count from that lowest site at the interface. Every cell is neutral and has one dopant, so in an interior too the dopants form a sheet. Its carriers can pass to the other side, 1 to 2 nm away, so that reference isn't a bulk crystal's at a set Fermi level. The shift is the doped cell's barrier for electrons less the clean cell's, from the electrostatic potential at the deep atoms of each side, so that it includes any band bending in the first 1 to 2 nm. The barrier for holes changes by as much the other way. A barrier lies between the Fermi level and a band edge of bulk GaAs, and is negative where the Fermi level is in that band. It wasn't tried in place of As or Au or as an interstitial, where it may lie lower.", "warnings": ["HSE06 had a coarse k-mesh here, on which other contacts' shifts were up to about 0.1 eV off.", "Some of these results are doubtful; see the notes after them."], "dopant_density_in_1e14_per_cm2": 1.56, "segregation_energy_eV": {"from the interior of GaAs": {"r2SCAN": -0.9, "HSE06": -1.1}}, "electron_barrier_shift_eV": {"r2SCAN": 0.15, "HSE06": 0.17}, "lowest_site_at_the_interface": {"relaxed_in": "r2SCAN", "place": "the first atomic layer of GaAs", "sort": "in place of Ga", "height_over_the_boundary_A": -0.9, "neighbours": "2 As at 2.55 Å and 4 Au at 2.72 to 2.78 Å", "replaces_atom": 82}, "barriers_eV": {"r2SCAN": {"clean": {"for electrons": 0.6, "for holes": 0.36}, "doped": {"for electrons": 0.75, "for holes": 0.21}}, "HSE06": {"clean": {"for electrons": 0.84, "for holes": 0.51}, "doped": {"for electrons": 1.01, "for holes": 0.34}}}, "at_a_lower_density_in_r2SCAN": {"dopant_density_in_1e14_per_cm2": 0.78, "segregation_energy_eV": {"from the interior of GaAs": -0.77}, "electron_barrier_shift_eV": 0.04, "neighbours_at_the_interface": "2 As at 2.56 Å and 4 Au at 2.72 to 2.79 Å"}, "sites": [{"relaxed_in": "r2SCAN", "place": "the interior of GaAs", "sort": "in place of Ga", "height_over_the_boundary_A": -15.1, "neighbours": "4 As at 2.53 Å", "replaces_atom": 39, "counts_as_the_interface": false, "energy_eV": {"r2SCAN": 0.9, "HSE06": 1.1}, "raises_the_upper_ends_levels_against_the_lowers_by_eV": {"r2SCAN": -0.44}}, {"relaxed_in": "r2SCAN", "place": "the seventh atomic layer of GaAs", "sort": "in place of Ga", "height_over_the_boundary_A": -9.5, "neighbours": "4 As at 2.53 to 2.54 Å", "replaces_atom": 43, "counts_as_the_interface": false, "energy_eV": {"r2SCAN": 0.8}, "raises_the_upper_ends_levels_against_the_lowers_by_eV": {"r2SCAN": -0.38}}, {"relaxed_in": "r2SCAN", "place": "the third atomic layer of GaAs", "sort": "in place of Ga", "height_over_the_boundary_A": -3.7, "neighbours": "4 As at 2.53 to 2.55 Å", "replaces_atom": 80, "counts_as_the_interface": true, "energy_eV": {"r2SCAN": 0.51, "HSE06": 0.55}, "electron_barrier_shift_eV": {"r2SCAN": 0.33, "HSE06": 0.42}}, {"relaxed_in": "r2SCAN", "place": "the first atomic layer of GaAs", "sort": "in place of Ga", "height_over_the_boundary_A": -0.9, "neighbours": "2 As at 2.55 Å and 4 Au at 2.72 to 2.78 Å", "replaces_atom": 82, "counts_as_the_interface": true, "energy_eV": {"r2SCAN": 0.0, "HSE06": 0.0}, "electron_barrier_shift_eV": {"r2SCAN": 0.15, "HSE06": 0.17}}], "change_in_an_electrons_potential_energy": {"about": "In r²SCAN, with the dopant on that lowest site: the median over the other atoms in slices of 4 Å, against the deep atoms of GaAs.", "height_over_the_boundary_A": [-30, -27, -22, -18, -14, -10, -6, -3, 2, 6, 11, 14, 16], "eV": [0.0, 0.0, 0.0, 0.0, 0.0, 0.01, 0.03, 0.05, -0.15, -0.15, -0.15, -0.15, -0.15]}, "structures": {"about": "Cartesian positions in Å, both relaxed in r²SCAN. The doped one has the lowest site at the interface, and began from PET-MAD's relaxed structure. Atoms count from 1.", "cell": [[8.0141, 0.0, 0.0], [0.0, 8.0141, 0.0], [0.0, 0.0, 60.9699]], "boundary_z": 38.3, "held_atoms": [1, 2, 8, 9, 15, 16, 22, 23, 29, 30, 31, 32, 33, 34, 129, 130, 133, 134, 137, 138, 141, 142, 145, 146, 149, 150, 153, 154, 157, 158], "clean": ["As 2.002 0.054 7.325", "Ga 4.181 4.024 8.930", "As 4.007 6.022 10.343", "Ga 6.010 1.982 11.761", "As 6.010 4.006 13.163", "Ga 0.009 0.000 14.596", "As 0.000 2.004 16.013", "As 2.003 3.873 7.712", "Ga 3.833 0.016 8.931", "As 4.007 2.015 10.343", "Ga 6.010 6.030 11.763", "As 6.010 0.000 13.194", "Ga 8.005 4.007 14.596", "As 0.000 6.011 16.013", "As 6.010 7.877 7.713", "Ga 7.840 4.024 8.930", "As 0.000 6.022 10.344", "Ga 2.003 2.022 11.762", "As 2.003 4.006 13.194", "Ga 3.998 0.000 14.596", "As 4.007 2.004 16.013", "As 6.011 4.055 7.324", "Ga 0.173 0.016 8.931", "As 0.000 2.015 10.343", "Ga 2.003 5.989 11.761", "As 2.003 8.013 13.163", "Ga 4.016 4.007 14.596", "As 4.007 6.011 16.013", "H 2.001 6.561 7.197", "H 2.002 4.654 6.429", "H 2.003 2.505 7.078", "H 6.011 6.508 7.080", "H 6.011 0.641 6.428", "H 6.010 2.547 7.205", "Ga 2.003 6.008 17.431", "As 2.003 0.000 18.847", "Ga 4.008 4.007 20.266", "As 4.007 6.011 21.684", "Ga 6.011 2.003 23.102", "As 6.011 4.007 24.519", "Ga 0.001 0.000 25.937", "As 0.001 2.003 27.355", "Ga 2.004 6.010 28.773", "As 2.004 -0.001 30.191", "Ga 4.008 4.006 31.610", "Ga 2.003 2.006 17.431", "As 2.004 4.007 18.851", "Ga 4.006 0.000 20.266", "As 4.007 2.003 21.684", "Ga 6.011 6.011 23.102", "As 6.011 0.000 24.520", "Ga 0.000 4.007 25.937", "As 0.001 6.010 27.355", "Ga 2.004 2.003 28.773", "As 2.004 4.006 30.191", "Ga 4.008 -0.001 31.610", "Ga 6.010 6.013 17.431", "As 6.011 0.000 18.851", "Ga 8.013 4.007 20.266", "As 0.000 6.011 21.684", "Ga 2.004 2.004 23.102", "As 2.004 4.007 24.520", "Ga 4.007 0.000 25.937", "As 4.008 2.003 27.355", "Ga 6.011 6.010 28.773", "As 6.011 -0.001 30.191", "Ga 0.001 4.006 31.610", "Ga 6.010 2.001 17.431", "As 6.011 4.007 18.847", "Ga 0.001 0.000 20.266", "As 0.000 2.003 21.684", "Ga 2.004 6.010 23.102", "As 2.004 0.000 24.519", "Ga 4.008 4.007 25.937", "As 4.008 6.010 27.355", "Ga 6.011 2.003 28.773", "As 6.011 4.006 30.191", "Ga 0.001 -0.001 31.610", "As 4.008 6.010 33.026", "Ga 6.011 2.003 34.445", "As 6.012 4.006 35.867", "Ga 0.001 -0.001 37.351", "Au 2.005 6.009 41.443", "Au 0.002 6.008 43.609", "Au 6.013 6.006 45.769", "Au 0.002 4.005 41.395", "Au 6.013 4.004 43.588", "Au 4.010 4.002 45.781", "Au 4.009 2.002 38.977", "Au 2.005 4.005 39.336", "As 4.008 2.003 33.026", "Ga 6.011 6.010 34.445", "As 6.012 -0.001 35.867", "Ga 0.001 4.006 37.351", "Au 2.005 2.002 41.443", "Au 0.002 2.001 43.609", "Au 6.013 1.999 45.769", "Au 0.002 -0.002 41.394", "Au 6.013 8.011 43.588", "Au 4.010 8.010 45.781", "Au 4.008 6.009 38.977", "Au 2.005 -0.001 39.336", "As 0.001 6.010 33.026", "Ga 2.004 2.003 34.445", "As 2.005 4.006 35.867", "Ga 4.008 -0.001 37.351", "Au 6.012 6.009 41.443", "Au 4.009 6.008 43.609", "Au 2.006 6.006 45.769", "Au 4.009 4.005 41.395", "Au 2.006 4.004 43.588", "Au 0.003 4.002 45.781", "Au 0.001 2.002 38.977", "Au 6.012 4.006 39.336", "As 0.001 2.003 33.026", "Ga 2.004 6.010 34.445", "As 2.005 -0.001 35.867", "Ga 4.008 4.006 37.351", "Au 6.012 2.002 41.443", "Au 4.009 2.001 43.609", "Au 2.006 1.999 45.769", "Au 4.009 -0.002 41.395", "Au 2.006 8.011 43.588", "Au 0.003 8.010 45.781", "Au 0.002 6.009 38.977", "Au 6.012 -0.002 39.336", "Au 0.004 6.004 47.958", "Au 6.015 6.003 50.132", "Au 4.014 6.002 52.306", "Au 2.021 6.002 54.470", "Au 6.014 4.000 47.972", "Au 4.012 3.999 50.143", "Au 2.011 3.998 52.306", "Au 0.017 3.998 54.470", "Au 0.004 1.997 47.958", "Au 6.015 1.995 50.132", "Au 4.014 1.995 52.306", "Au 2.021 1.995 54.470", "Au 6.014 8.007 47.972", "Au 4.012 8.006 50.143", "Au 2.011 8.005 52.306", "Au 0.017 8.005 54.470", "Au 4.011 6.004 47.958", "Au 2.008 6.003 50.132", "Au 0.007 6.002 52.306", "Au 6.028 6.002 54.470", "Au 2.007 4.000 47.972", "Au 0.005 3.999 50.143", "Au 6.018 3.998 52.306", "Au 4.024 3.998 54.470", "Au 4.011 1.997 47.958", "Au 2.008 1.995 50.132", "Au 0.007 1.995 52.306", "Au 6.028 1.995 54.470", "Au 2.007 8.007 47.972", "Au 0.005 8.006 50.143", "Au 6.018 8.005 52.306", "Au 4.024 8.005 54.470"], "doped": ["As 2.002 0.054 7.287", "Ga 4.181 4.024 8.892", "As 4.007 6.022 10.308", "Ga 6.010 1.984 11.727", "As 6.010 4.007 13.132", "Ga 0.008 0.003 14.565", "As -0.001 2.006 15.985", "As 2.003 3.873 7.674", "Ga 3.833 0.016 8.893", "As 4.006 2.016 10.307", "Ga 6.010 6.031 11.729", "As 6.010 0.001 13.162", "Ga 8.004 4.010 14.566", "As -0.001 6.014 15.985", "As 6.010 7.877 7.675", "Ga 7.840 4.024 8.893", "As -0.001 6.022 10.308", "Ga 2.003 2.024 11.728", "As 2.003 4.008 13.162", "Ga 3.997 0.003 14.566", "As 4.006 2.006 15.986", "As 6.011 4.055 7.286", "Ga 0.173 0.016 8.894", "As -0.001 2.016 10.308", "Ga 2.003 5.990 11.727", "As 2.003 8.014 13.131", "Ga 4.015 4.010 14.566", "As 4.006 6.014 15.985", "H 2.001 6.561 7.159", "H 2.002 4.654 6.391", "H 2.003 2.505 7.040", "H 6.011 6.508 7.042", "H 6.011 0.641 6.390", "H 6.010 2.547 7.167", "Ga 2.002 6.012 17.405", "As 2.002 0.004 18.823", "Ga 4.007 4.012 20.242", "As 4.006 6.015 21.662", "Ga 6.009 2.010 23.083", "As 6.009 4.013 24.503", "Ga -0.001 0.007 25.916", "As -0.001 2.006 27.338", "Ga 1.999 6.022 28.761", "As 2.000 0.007 30.188", "Ga 4.005 4.015 31.569", "Ga 2.002 2.010 17.405", "As 2.002 4.011 18.826", "Ga 4.005 0.005 20.244", "As 4.006 2.009 21.662", "Ga 6.009 6.016 23.083", "As 6.008 0.006 24.501", "Ga -0.001 4.013 25.923", "As -0.001 6.021 27.338", "Ga 1.999 2.007 28.761", "As 1.992 4.014 30.173", "Ga 4.005 0.008 31.611", "Ga 6.010 6.017 17.405", "As 6.010 0.004 18.826", "Ga 8.012 4.012 20.244", "As -0.001 6.015 21.664", "Ga 2.003 2.010 23.083", "As 2.003 4.013 24.504", "Ga 4.006 0.006 25.923", "As 4.006 2.009 27.345", "Ga 6.013 6.022 28.761", "As 6.011 0.007 30.189", "Ga -0.002 4.015 31.612", "Ga 6.010 2.005 17.405", "As 6.010 4.011 18.822", "Ga 0.000 0.005 20.245", "As -0.001 2.009 21.664", "Ga 2.003 6.015 23.083", "As 2.004 0.006 24.500", "Ga 4.006 4.014 25.925", "As 4.006 6.019 27.345", "Ga 6.013 2.007 28.761", "As 6.019 4.015 30.173", "Ga -0.001 0.008 31.616", "As 4.005 5.995 33.001", "Ga 5.990 2.005 34.441", "As 6.027 4.016 35.883", "Mg -0.001 0.010 37.378", "Au 2.025 6.018 41.451", "Au 0.001 6.029 43.624", "Au 6.013 6.020 45.779", "Au 0.000 4.018 41.488", "Au 6.008 4.016 43.611", "Au 4.010 4.012 45.777", "Au 4.007 1.993 38.956", "Au 2.030 4.017 39.329", "As 4.005 2.035 33.001", "Ga 5.990 6.026 34.441", "As 5.984 0.009 35.835", "Ga -0.001 4.018 37.437", "Au 2.025 2.017 41.452", "Au 0.001 2.003 43.624", "Au 6.013 2.005 45.780", "Au 0.000 0.010 41.384", "Au 6.021 8.023 43.586", "Au 4.010 8.020 45.772", "Au 4.007 6.041 38.957", "Au 2.005 0.011 39.304", "As -0.001 6.016 33.036", "Ga 2.021 2.005 34.441", "As 1.985 4.016 35.884", "Ga 4.006 0.009 37.266", "Au 5.989 6.018 41.451", "Au 4.008 6.029 43.614", "Au 2.006 6.020 45.779", "Au 4.007 4.018 41.406", "Au 2.008 4.016 43.612", "Au 0.003 4.012 45.789", "Au 0.000 2.048 39.190", "Au 5.983 4.017 39.328", "As -0.001 2.014 33.036", "Ga 2.021 6.026 34.442", "As 2.027 0.009 35.836", "Ga 4.007 4.018 37.332", "Au 5.989 2.017 41.452", "Au 4.008 2.003 43.613", "Au 2.006 2.004 45.780", "Au 4.007 0.010 41.401", "Au 1.995 8.023 43.586", "Au 0.003 8.019 45.797", "Au 0.000 5.987 39.189", "Au 6.008 0.011 39.305", "Au 0.004 6.008 47.969", "Au 6.015 6.005 50.133", "Au 4.014 6.002 52.306", "Au 2.021 6.002 54.470", "Au 6.010 4.007 47.974", "Au 4.012 4.002 50.142", "Au 2.011 3.998 52.306", "Au 0.017 3.998 54.470", "Au 0.004 2.006 47.969", "Au 6.015 1.999 50.133", "Au 4.014 1.995 52.306", "Au 2.021 1.995 54.470", "Au 6.009 8.014 47.979", "Au 4.012 8.009 50.143", "Au 2.011 8.005 52.306", "Au 0.017 8.005 54.470", "Au 4.011 6.011 47.959", "Au 2.009 6.005 50.133", "Au 0.007 6.002 52.306", "Au 6.028 6.002 54.470", "Au 2.013 4.007 47.973", "Au 0.005 4.002 50.140", "Au 6.018 3.998 52.306", "Au 4.024 3.998 54.470", "Au 4.011 2.003 47.959", "Au 2.009 1.999 50.133", "Au 0.007 1.995 52.306", "Au 6.028 1.995 54.470", "Au 2.013 8.014 47.979", "Au 0.005 8.009 50.140", "Au 6.018 8.005 52.306", "Au 4.024 8.005 54.470"]}, "notes_on_the_results": {"warnings": ["On some of the other sites r²SCAN's Fermi level reaches a band edge, which limits their shifts."]}, "run_times": ["r²SCAN relaxation in our DFT code, 14 runs (158 atoms): 329 to 1,899 s each on 16 vCPUs (AMD EPYC, Intel Xeon).", "search of the dopant's sites with the learned potential PET-MAD (158 atoms): 123 s on 16 vCPUs (Intel Xeon).", "r²SCAN single point in our DFT code, 11 runs (158 to 316 atoms): 350 to 861 s each on 32 vCPUs (AMD EPYC).", "HSE06 single point in our DFT code, 8 runs (158 atoms): 279 to 435 s each on 32 vCPUs (AMD EPYC).", "r²SCAN single point in our DFT code, 8 runs (158 atoms): 125 to 277 s each on 16 vCPUs (AMD EPYC, Intel Xeon).", "r²SCAN relaxation in our DFT code, 6 runs (316 atoms): 314 to 980 s each on 32 vCPUs (AMD EPYC).", "r²SCAN band edges of a bulk crystal in our DFT code, 2 runs (2 atoms): 5 to 7 s each on 16 vCPUs (AMD EPYC).", "HSE06 band edges of a bulk crystal in our DFT code (2 atoms): 8 s on 16 vCPUs (AMD EPYC)."]}